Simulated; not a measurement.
{"formula": "Hf2Ir5Sn", "space_group": "Pbam", "property": "Mössbauer parameters", "of": {"nucleus": "119Sn"}, "method": {"name": "r²SCAN", "program": "dft", "known_error": "In our tests its isomer shifts missed 27 measured ones by 0.12 mm/s on average, and its splittings were typically a quarter off, and too large for tin(II)."}, "notes": ["The parameters are for atoms at rest. Velocities are for the γ ray of 23.87 keV. The splitting has the sign of eQVzz, for the excited level's tabulated quadrupole moment Q of −132 mb (Stone, IAEA, INDC(NDS)-0833, 2021).", "The isomer shift is against CaSnO₃ or SnO₂, from the density at the nucleus by a straight line that is fitted to the measured shifts of 27 sites. How well it ranks similar crystals hasn't been tested.", "Spin–orbit coupling is left out, which can move the gradients at and beside Hf, Ir and Sn. In our tests it moved some heavy elements' by next to nothing, and Bi's in Bi₂Se₃ by over half.", "Where the asymmetry is near 1, the signs and Vzz's axis say little."], "structure": {"cell": {"a": 5.628, "b": 11.167, "c": 4.094}, "sites": [["Hf", "4g", 0.199, 0.1382, 0], ["Ir", "2b", 0, 0, 0.5], ["Ir", "4g", 0.218, 0.3805, 0], ["Ir", "4h", 0.0407, 0.751, 0.5], ["Sn", "2d", 0, 0.5, 0.5]], "relaxed_in": "r²SCAN", "starting_structure": "a guess, made by putting other elements into another crystal's structure, and relaxing or resizing it with learned potentials"}, "values": {"sites": {"Sn": {"isomer_shift_mm_per_s": 1.17, "quadrupole_splitting_mm_per_s": 0.49, "Vzz_1e21_V_per_m2": 5.12, "asymmetry": 0.98}}}, "ground_state": {"method": "r²SCAN", "program": "dft", "energy_above_hull_meV_per_atom": 0, "magnetic_order": "none"}, "notes_on_the_results": {"notes": ["At Sn the asymmetry is so near 1 that the quadrupole splitting and Vzz have no sign.", "By Löwdin's projections, Sn's valence shell holds 1.27 s and 2.99 p electrons, of which the p orbital along the axis of Vzz holds 1.03 electrons, and the two across it 0.98 each on average. These counts move charge from anions to cations, so they compare only between sites with like neighbours, and to about 0.03 electron. In our tests an imbalance of under 0.2 electron followed the gradient poorly. In a few test crystals an s electron was worth about +3.6 mm/s of shift, and a p electron −0.4."]}, "run_times": {"this_property": ["r²SCAN single point with electric field gradients, 2 runs (16 atoms): 20 s (378 k-points) and 29 s (704 k-points) on 16 vCPUs (AMD EPYC).", "r²SCAN single point (16 atoms, 378 k-points): 25 s on 16 vCPUs (AMD EPYC).", "Together these used 20 vCPU-minutes."]}}